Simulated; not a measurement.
{"formula": "Ti3Ir", "space_group": "Pm-3n", "property": "sound speeds, the Debye temperature, and rough estimates of the thermal conductivity", "method": {"name": "Christoffel's equation for sound, starting from the crystal as relaxed in vdW-DF3-opt2", "program": "VASP 6.6.1", "in_general": "The elastic constants, from strained cells in the ground state's own method, give the speeds and the Debye temperature. Cahill's model gives the conductivity of a glass, and Slack's formula a rough one for the crystal, with no scattering calculated and the anharmonicity guessed from Poisson's ratio. In our test on 51 measured crystals, with r²SCAN's elastic constants, Slack's was typically off by a factor of 2.6, either way. The ground state's own program gives the stresses. Our own scripts fit the elastic constants to them, and apply the published formulas."}, "values": {"longitudinal_sound_speed_of_a_polycrystal_in_km/s": null, "shear_sound_speed_of_a_polycrystal_in_km/s": null, "Debye_mean_of_the_sound_speeds_in_km/s": null, "highest_sound_speed_in_any_direction_in_km/s": null, "lowest_sound_speed_in_any_direction_in_km/s": null, "acoustic_impedance_of_a_polycrystal_in_MRayl": null, "Debye_temperature_from_the_elastic_constants_in_K": null, "least_lattice_thermal_conductivity_at_300_K_by_Cahill's_model_in_W/(m_K)": null, "lattice_thermal_conductivity_at_300_K_by_Slack's_formula_in_W/(m_K)": null}, "structure": {"cell": {"a": 4.975}, "sites": [["Ti", "6c", 0.25, 0, 0.5], ["Ir", "2a", 0, 0, 0]], "relaxed_in": "vdW-DF3-opt2", "starting_structure": "a measured one from the Crystallography Open Database"}, "notes_on_the_results": {"notes": ["Sound, from the elastic constants by VASP's vdW-DF3-opt2: not settled. Two cells with opposite strains lie on average 0.90 meV per atom lower than they would if their stress were linear in the strain, so the stresses give no reliable elastic constants. That happens where a strain of that size tips the atoms towards another arrangement."]}, "run_times": {"this_calculation": ["The learned potential PET-OMat, finite-difference Hessian to precondition DFT's relaxation, 3 runs (8 atoms): 1 to 10 s each on 4 vCPUs, summing to 20 s.", "VASP, vdW-DF3-opt2 relaxation in a fixed cell for the elastic constants, 3 runs (8 atoms, 14×14×14 k-mesh): from 3.1 min (1 step) to 42 min (7 steps) on 16 vCPUs (AMD EPYC), summing to 76 min.", "VASP, vdW-DF3-opt2 single point for the elastic constants (8 atoms, 14×14×14 k-mesh): 2.8 min on 16 vCPUs (AMD EPYC).", "Together these used 21 vCPU-hours."]}}